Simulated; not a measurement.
{"material": "amorphous Zr₇₉Nb₂₁", "nominal_atomic_percent": {"Nb": 21.0, "Zr": 79.0}, "how_its_cells_were_made": "The learned potential PET-MAD-S 1.6 cooled 6 melts of about 100 atoms (starting temperature 1800 to 2000 K) at 43 to 140 K/ps, with its pressure corrected to DFT's, to 45% of their starting temperature, and then to 300 K in a few ps. VASP, in r²SCAN at one k-point, without spin, then relaxed each glass's atoms and volume at 0 K. So fast a quench leaves more disorder than a real glass has, and the composition may really crystallise or unmix.", "cell": "Number 2 of 4. One cell's values scatter about the glass's.", "atoms_in_the_cell": {"Nb": 22, "Zr": 81}, "structure": {"method": "A learned potential's quench, relaxed in r²SCAN by VASP.", "cubic_cell_side_angstrom": 13.183, "positions_angstrom": {"Nb": [[11.03, 9.39, 11.42], [12.94, 6.84, 5.87], [3.61, 12.03, 2.42], [7.01, 11.08, 9.12], [10.63, 11.47, 13.06], [12.93, 1.74, 6.42], [6.4, 10.99, 6.1], [10.62, 1.09, 11.07], [8.12, 12.71, 4.78], [2.9, 1.25, 2.69], [5.79, 2.92, 9.48], [2.54, 7.56, 7.0], [1.01, 6.41, 8.92], [8.09, 1.5, 10.11], [10.99, 3.2, 2.16], [5.95, 11.02, 3.36], [12.31, 7.05, 12.69], [10.63, 3.16, 9.51], [3.36, 4.64, 8.92], [7.25, 1.99, 4.79], [4.01, 9.17, 2.23], [3.47, 2.78, 11.15]], "Zr": [[6.49, 7.78, 10.44], [11.37, 12.54, 5.5], [3.52, 7.45, 9.99], [7.2, 4.91, 5.3], [8.12, 13.18, 12.61], [3.38, 10.36, 5.36], [1.16, 12.33, 4.34], [0.85, 12.57, 1.14], [11.76, 4.42, 7.18], [12.64, 0.85, 9.11], [0.86, 1.58, 11.71], [2.15, 7.35, 4.12], [12.15, 11.26, 8.25], [3.64, 0.58, 13.14], [2.64, 10.57, 12.94], [2.32, 12.66, 10.24], [8.05, 3.54, 2.47], [8.2, 3.34, 7.66], [10.53, 8.28, 6.01], [0.91, 2.75, 1.15], [11.66, 0.95, 0.42], [0.11, 9.69, 5.8], [2.99, 1.82, 8.38], [9.16, 2.91, 12.92], [11.95, 3.88, 12.28], [12.0, 7.91, 3.26], [8.0, 6.83, 3.27], [9.54, 0.63, 2.57], [2.45, 4.44, 3.3], [6.21, 0.6, 2.13], [9.68, 11.83, 10.06], [13.18, 5.56, 1.66], [6.06, 5.78, 8.19], [6.9, 8.56, 1.4], [3.75, 3.87, 0.63], [5.5, 0.11, 10.65], [5.13, 3.23, 3.37], [12.92, 9.55, 0.64], [11.66, 5.85, 10.08], [8.11, 4.61, 10.5], [2.26, 2.06, 5.25], [1.38, 9.97, 2.9], [6.9, 0.5, 7.5], [12.82, 4.2, 4.38], [2.05, 7.39, 0.86], [10.17, 2.49, 5.08], [12.05, 8.39, 8.65], [8.31, 11.24, 1.62], [9.33, 7.06, 11.67], [5.07, 8.99, 7.79], [4.76, 0.21, 5.01], [4.51, 10.3, 10.52], [5.58, 11.24, 0.21], [6.23, 2.58, 12.56], [7.1, 5.59, 0.27], [9.26, 10.98, 6.95], [4.63, 8.01, 12.81], [7.66, 7.99, 6.46], [1.52, 12.6, 7.11], [4.93, 6.27, 2.34], [10.19, 5.54, 4.52], [5.59, 8.41, 4.56], [9.97, 8.67, 1.07], [0.62, 3.57, 9.41], [12.65, 1.26, 3.47], [11.5, 11.14, 2.85], [9.37, 6.07, 7.95], [4.37, 12.21, 8.0], [5.08, 3.08, 6.6], [8.95, 8.85, 9.12], [4.97, 5.23, 11.38], [8.77, 9.85, 4.09], [9.96, 0.82, 7.7], [1.73, 4.69, 6.55], [1.61, 5.23, 11.76], [12.9, 11.65, 11.3], [10.08, 5.59, 1.18], [1.02, 8.59, 11.16], [8.02, 9.98, 11.93], [1.92, 9.9, 8.54], [4.4, 5.84, 5.54]]}}, "density": {"method": "The volume that VASP's r²SCAN gave after the learned potential's quench.", "known_error": "Against 31 measured amorphous metals it was 3% high on average, and its root-mean-square error in a change was 9%.", "g_per_cm3": 6.84}, "resistivity": {"method": "Calculated by the Kubo–Greenwood formula, in r²SCAN without spin, by our plane-wave PAW DFT code, at 500 eV on a shifted 3×3×3 mesh. The formula's delta function is broadened to a half-width of 0.1 eV at 1/e of its height. The conductivity is averaged over the axes. The structure is VASP's relaxed one, with no thermal motion, so the temperature enters only by the Fermi function. Spin–orbit coupling, localisation beyond the cell, and a real sample's impurities, voids and surfaces are left out.", "known_error": "It narrowly missed our bar on 93 measured amorphous metals with under 40% of Mn, Fe and Co. It was about 10% low on average, and the root-mean-square error of the logarithm was 26% (32% among films), against 53% for one constant. By a split made afterwards, the 71 that are based on transition metals give 21% against 28%, with 83% of clearly different pairs in the right order, where our bar is 85%. All ten that measure over 300 µΩ cm came out at 0.4 to 0.7 of that. Only one of the 93 held nitrogen, and none was a boride or phosphide of an early transition metal.", "cautions": ["Some of these results are doubtful; see the notes after them."], "at_300_k_microohm_cm": 141.0, "at_other_broadenings_microohm_cm": {"0.05 eV": 144.0, "0.2 eV": 136.0, "0.4 eV": 131.0}, "notes_on_the_results": {"cautions": ["In this cell, Bragg reflections are stronger than in most of our glasses, and such partial order can lower the resistivity.", "In this cell, the program found no broadening at which the conductivity is level at 300 K.", "Among the checked alloys that were calculated at 100 to 200 µΩ cm, one constant did as well as this method (22%), so a small difference from another such alloy may not be real."]}}, "density_of_states": {"method": "Our sums over the same levels, in r²SCAN without spin, by our plane-wave PAW DFT code, each broadened by exp(−x²/s²) with s = 0.15 eV, and counting both spins.", "known_error": "It wasn't checked against measurements. A measured Sommerfeld coefficient is larger than the bare one, by the electrons' coupling to vibrations and spins.", "at_the_fermi_level_per_ev_and_atom": 1.1}, "run_times": ["r²SCAN ground state and Kubo–Greenwood sums in our DFT code (103 atoms): 409 s on 16 vCPUs (AMD EPYC)."]}